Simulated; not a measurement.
{"formula": "CsInI4", "space_group": "P2_1/c", "property": "orbital make-up of the electronic states", "method": {"name": "r²SCAN+rVV10, with Löwdin's projections of the states", "program": "our DFT code", "known_error": "In our tests on 61 crystals, our DFT code and VASP agreed within 0.05 eV on a centre and 1 point on a share nine times in ten, but another choice of orbitals often changes a share by 10 to 60% of itself, and typically moves a centre by 0.1 eV, or by 0.3 for an early metal's d and 0.7 for a metal's p."}, "notes": ["Our DFT code projects the states on free atoms' orbitals, made orthogonal by Löwdin's method, and our own script averages over energy, so counts and shares are approximate.", "A shell's centre is the mean energy of the middle 80% of its filled states, over all its element's atoms, and its marks are the means around their 10% and 90% points. Its count includes its share of the bonds, so a formally empty shell has one too.", "Energies are from the valence-band top, and states are counted down to −17 eV. A shell may have gaps between its marks, so its centre is a mean and needn't be a level. Weight in a distant band can pull a mark far out, and the centre too.", "The shares of the highest filled and the lowest empty state are means over any states that are degenerate with them. Those within 0.3 eV can differ, since a flatter band nearby can outweigh that state.", "The rest of the states lies in shells that aren't named, such as most elements' outer s, or in no orbital, as between the atoms. Most metals' empty p shells aren't projected on, so their neighbours' counts and shares take in part of that weight.", "The empty d shell of Cs isn't projected on, so the other atoms' shares take in part of that weight.", "These states are calculated without spin–orbit coupling, which would split Cs 5p, I 5p and In 5p.", "The remaining notes are on the crystal's structure and ground state.", "The gap of a halide in r²SCAN+rVV10 is typically 25 to 35% too narrow, by our tests.", "With spin–orbit coupling a gap in r²SCAN+rVV10 is usually too narrow, so it needn't be nearer the real one than the gap without."], "caution": "The crystal's structure or ground state is in some doubt; see the notes after the results.", "structure": {"cell": {"a": 7.273, "b": 18.591, "c": 8.446, "beta": 105.59}, "sites": [["Cs", "4e", 0.1861, 0.132, 0.2914], ["In", "4e", 0.188, 0.6273, 0.7957], ["I", "4e", 0.1971, 0.1555, 0.7935], ["I", "4e", 0.276, 0.5482, 0.0803], ["I", "4e", 0.2752, 0.5466, 0.5569], ["I", "4e", 0.3594, 0.7418, 0.3563]], "relaxed_in": "r²SCAN+rVV10", "starting_structure": "a measured one from the Crystallography Open Database"}, "values": {"filled_shells": {"Cs 5p": {"electrons_per_atom": 6.0, "centre_eV": -7.57, "lower_mark_eV": -7.6, "upper_mark_eV": -7.5}, "In 5s": {"electrons_per_atom": 1.0, "centre_eV": -5.8, "lower_mark_eV": -12.1, "upper_mark_eV": -4.7}, "In 5p": {"electrons_per_atom": 1.7, "centre_eV": null, "lower_mark_eV": null, "upper_mark_eV": -1.7}, "I 5p": {"electrons_per_atom": 5.3, "centre_eV": -1.37, "lower_mark_eV": -3.1, "upper_mark_eV": -0.4}}, "shares_within_0.3_eV_of_the_valence_band_top_percent": {"I 5p": 99, "the rest": 1}, "shares_within_0.3_eV_of_the_conduction_band_bottom_percent": {"I 5p": 47, "In 5s": 43, "In 5p": 1, "the rest": 9}, "shares_of_the_highest_filled_state_percent": {"I 5p": 99, "the rest": 1}, "shares_of_the_lowest_empty_state_percent": {"I 5p": 46, "In 5s": 45, "the rest": 8}}, "ground_state": {"method": "r²SCAN+rVV10", "program": "our DFT code", "energy_above_hull_meV_per_atom": 0, "magnetic_order": "none"}, "notes_on_the_results": {"notes": ["Part of In 5p lies far down, among the s bands, which pull its lower mark down to −11.6 eV, and can pull its centre too, which comes out at −4.79 eV, so neither is given as a value.", "The highest energy at which Cs 5p holds most of the states is −7.50 eV, and the next band begins 2.40 eV above that.", "The remaining notes are on the crystal's structure and ground state.", "The ground state's band edges weren't searched for again with spin–orbit coupling, so its gap with that may be too wide."]}, "run_times": {"this_property": ["Our DFT code, r²SCAN+rVV10 single point with density of states (24 atoms, 36 k-points, 168-point k-mesh for the density of states): 2.6 min on 16 vCPUs (AMD EPYC)."]}}